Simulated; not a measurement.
{"formula": "As2Te3", "space_group": "C2/m", "property": "a dopant's or impurity's charge states, levels and formation energy", "of": {"defect": "interstitial Zn"}, "series": ["Guests between the atoms in As2Te3 (C2/m)", "Zn between the atoms in different crystals"], "results": {"r²SCAN+rVV10": {"method": {"name": "r²SCAN+rVV10 supercell at one k-point, searched from several starting structures in PBEsol, corrected for its size, and set against HSE06's band edges, with the energies of the states that are stable or nearly so from a larger supercell of 100 atoms at four k-points", "program": "VASP 6.6.1 for the supercells and the alignment of the band edges, and our DFT code for the host's permittivities, gap in HSE06 and competing phases, with our own scripts for the search, the relaxations and the size correction", "known_error": "As it's run here, against 10 measured levels of interstitials (all in Si or Ge), this method was 0.08 eV off on average, or 7% of the gap (18% at worst), where guessing mid-gap is 27% off. Any that it didn't find in the gap (2) count as at its edge. That passed our mark. For impurities of all sorts it missed our pass mark in Ge, since it lacked over a fifth of the levels and it often mistook the change from one guest to another: 29 levels were 24% of the gap off on average, and mostly too high. The tests of the method as it's run here weren't blind: the calculation, and our rules for which values count, were refined after results on those cases had been seen, though nothing was fitted to them. Formation energies were checked only for 8 interstitial 3d metals in Si, and were 0.43 eV (16%) from measured ones on average, and mostly too low.", "formation_energies": "They are VASP's, all lowered by 0.04 eV, which is our DFT code's difference from it on single points at a charge of +2, each with its own elements. That is because VASP's PAW files here are lighter."}, "values": {"host_band_gap_in_HSE06_eV": 0.76, "stable_charges": [2, 0], "transition_levels": [{"charges": "+2/0", "above_valence_band_eV": 0.39, "below_conduction_band_eV": 0.37}], "formation_energy_with_fermi_level_at_valence_band_top_eV": {"+2": 0.36, "+1": 0.92, "0": 1.13}, "formation_energy_with_fermi_level_in_mid_gap_eV": 1.12, "growth_for_these_energies": {"favours_the_defect": "most", "chemical_potentials_from_elements_at_0_K_eV": {"Zn": -1.06}, "in_equilibrium_with": ["elemental As", "solid ZnTe from the Materials Project"]}, "capture_of_a_carrier": {"check_of_the_relaxation_energy": {"method": "r²SCAN+rVV10 in VASP, on its own structures, corrected for each cell's size", "in_the_first_supercell_at_one_k_point_eV": 0.26, "in_100_atoms_with_four_k_points_eV": 0.27}, "charge_before": 1, "captures": "electron", "zero_phonon_line_eV": 0.54, "relaxation_energy_eV": 0.26, "mean_phonon_energy_meV": null, "huang_rhys_factor": null, "classical_barrier_to_nonradiative_capture_eV": 0.08, "emission_peak_if_radiative_eV": 0.29, "emission_width_at_300_K_eV": null}}, "bader_charges": {"method": "Bader's partition of r²SCAN+rVV10's density in our DFT code, on VASP's structures and spins, in units of e. They are usually much smaller than formal charges.", "by_the_cell's_charge": {"+2": {"guest": 0.54, "nearest_neighbours": [{"element": "As", "count": 1, "mean_charge": -0.08, "in_the_perfect_crystal": 0.23}, {"element": "Te", "count": 3, "mean_charge": -0.18, "in_the_perfect_crystal": -0.11}]}, "0": {"guest": 0.51, "nearest_neighbours": [{"element": "As", "count": 1, "mean_charge": -0.11, "in_the_perfect_crystal": 0.23}, {"element": "Te", "count": 3, "mean_charge": -0.22, "in_the_perfect_crystal": -0.12}]}}}, "second_code": {"method": "Our DFT code repeated the stable states in r²SCAN+rVV10 as single points on VASP's structures and spins, with its own PAW files and its own energies of the elements. It then searched each for a lower electronic state, with the spin free and the atoms held. The structures, the band edges, any change in a larger supercell and any hydrogen-like estimate are taken from the first calculation, so those aren't checked.", "levels_above_valence_band": {"(+2/0)": {"VASP_eV": 0.39, "dft_eV": 0.4, "difference_as_percent_of_the_gap": 1.2}}, "formation_energy_from_the_elements_in_mid_gap": {"VASP_eV": 0.1, "dft_eV": 0.06, "difference_as_percent": -41.7}, "search_by_charge": {"+2": "It found no state more than 0.05 eV lower.", "0": "It found no state more than 0.05 eV lower."}}}, "HSE06": {"method": {"name": "HSE06 supercell at one k-point, with the atoms relaxed from where r²SCAN+rVV10 left them after a search in PBEsol, and corrected for its size, with r²SCAN+rVV10's changes of energy in a larger supercell of 100 atoms at four k-points", "program": "Our DFT code, after the semilocal runs in VASP 6.6.1, with our own scripts for the search, the relaxations and the size correction", "known_error": "As it's run here, against 9 measured levels of interstitials (all in Si or Ge), this method was 0.13 eV off on average, or 12% of the gap (28% at worst), where guessing mid-gap is 26% off. Any that it didn't find in the gap (2) count as at its edge. That missed our pass mark, since it lacked over a fifth of the levels. It gave no value for 1 more. For impurities of all sorts it missed our pass mark in Ge, since it lacked over a fifth of the levels and it often mistook the change from one guest to another: 30 levels were 24% of the gap off on average, and mostly too high. The tests of the method as it's run here weren't blind: the calculation, and our rules for which values count, were refined after results on those cases had been seen, though nothing was fitted to them."}, "values": {"host_band_gap_eV": 0.73, "stable_charges": [2, 0], "transition_levels": [{"charges": "+2/0", "above_valence_band_eV": 0.41, "below_conduction_band_eV": 0.32}]}}, "DD-RSH-CAM": {"method": {"name": "DD-RSH-CAM supercell at one k-point, with the atoms relaxed from where r²SCAN+rVV10 left them after a search in PBEsol, and corrected for its size, with r²SCAN+rVV10's changes of energy in a larger supercell of 100 atoms at four k-points", "program": "Our DFT code, after the semilocal runs in VASP 6.6.1, with our own scripts for the search, the relaxations and the size correction", "known_error": "As it's run here, against 9 measured levels of interstitials (all in Si or Ge), this method was 0.23 eV off on average, or 20% of the gap (54% at worst), and mostly too high, where guessing mid-gap is 26% off. Any that it didn't find in the gap (2) count as at its edge. That missed our pass mark, since it lacked over a fifth of the levels. It gave no value for 1 more. For impurities of all sorts it missed our pass mark in Ge, since it lacked over a fifth of the levels and it often mistook the change from one guest to another: 30 levels were 23% of the gap off on average, and mostly too high. The tests of the method as it's run here weren't blind: the calculation, and our rules for which values count, were refined after results on those cases had been seen, though nothing was fitted to them."}, "values": {"host_band_gap_eV": 0.6, "stable_charges": [2, 0], "transition_levels": [{"charges": "+2/0", "above_valence_band_eV": 0.31, "below_conduction_band_eV": 0.3}]}}}, "formation_energy_from_the_elements_in_mid_gap": {"about": "The guest comes from its element at 0 K, and any atom that it replaces returns to its own, so no compound limits their chemical potentials. The Fermi level is in the middle of HSE06's gap, and each method has its own lowest charge there. The elements have r²SCAN's structures and magnetic orders in each method, but for weak moments and moves worth under 0.05 eV, and any change that r²SCAN found in a larger supercell is added in each. Unless it's noted otherwise, the r²SCAN and rev-vdW-DF2 values are VASP's, shifted by our DFT code's difference from it on single points in r²SCAN. The HSE06 value comes from the same code and supercells as its levels, with no dispersion forces. The rev-vdW-DF2 value comes from single points in VASP on r²SCAN's structures and spins, at each charge within 0.5 eV of the lowest in r²SCAN. HSE06's and rev-vdW-DF2's formation energies haven't been checked against measurements. The charge in mid-gap is +2 in r²SCAN+rVV10, +2 in HSE06, 0 in rev-vdW-DF2.", "r²SCAN+rVV10": {"program": "VASP, shifted towards our DFT code", "charge": 2, "energy_eV": 0.06}, "HSE06": {"program": "our DFT code", "charge": 2, "energy_eV": -0.04, "by_charge_with_fermi_level_at_valence_band_top_eV": {"+2": -0.77, "0": 0.05}}, "rev-vdW-DF2": {"program": "VASP, shifted towards our DFT code", "charge": 0, "energy_eV": 0.12}, "agreement": {"on_the_sign": "too near zero to tell", "spread_eV": 0.16}}, "explaining_quantities": {"about": "These are for the first supercell, and the charges that came out stable, except those whose energy is only an estimate. Each functional relaxes from the last one's structure, and stops once it's predicted to gain under 8 meV more (16 in r²SCAN, after its first step), so distances may be a few hundredths of an Å off its own minimum, or still the last one's. One k-point can split bonds that should be equal, by as much as 6% for a soft centre in a narrow gap, and so a splitting of that size doesn't show a real distortion. A guest's move off its site may be false too. Orbitals are Kohn–Sham ones at the supercell's one k-point, which misses the band edges, and count from that functional's own valence-band top with no correction for the cell's charge, so they aren't transition levels. The nearest atoms needn't all be bonded.", "host_band_edges_on_r²SCAN+rVV10's_structure_with_the_mean_potentials_aligned": {"r²SCAN+rVV10": {"valence_band_top_eV": 0.0, "conduction_band_bottom_eV": 0.52}, "HSE06": {"valence_band_top_eV": -0.15, "conduction_band_bottom_eV": 0.61}}, "host_static_permittivity_in_r²SCAN_principal_values": [21.2, 119.8, 139.8], "r²SCAN+rVV10": {"moments_and_shares": "within VASP's atomic spheres", "by_charge": {"+2": {"nearest_atoms_Å": {"Te": [2.58, 2.58, 2.61]}, "largest_move_of_a_host_atom_Å": 0.98, "the_cell's_moment_μB": 0, "highest_filled_orbital": {"eV": -0.17, "percent_on_the_guest": 0}, "lowest_empty_orbital": {"eV": 0.57, "percent_on_the_guest": 1}}, "0": {"nearest_atoms_Å": {"Te": [2.6, 2.63, 2.63]}, "largest_move_of_a_host_atom_Å": 1.7, "the_cell's_moment_μB": 0, "highest_filled_orbital": {"eV": -0.1, "percent_on_the_guest": 2}, "lowest_empty_orbital": {"eV": 0.66, "percent_on_the_guest": 0}}}}, "HSE06": {"moments_and_shares": "Hirshfeld's and Voronoi's, in our DFT code", "by_charge": {"+2": {"nearest_atoms_Å": {"Te": [2.59, 2.59, 2.63]}, "largest_move_of_a_host_atom_Å": 0.96, "the_cell's_moment_μB": 0, "highest_filled_orbital": {"eV": -0.2, "percent_on_the_guest": 1}, "lowest_empty_orbital": {"eV": 0.87, "percent_on_the_guest": 1}}, "0": {"nearest_atoms_Å": {"Te": [2.62, 2.65, 2.65]}, "largest_move_of_a_host_atom_Å": 1.73, "the_cell's_moment_μB": 0, "highest_filled_orbital": {"eV": -0.12, "percent_on_the_guest": 2}, "lowest_empty_orbital": {"eV": 0.95, "percent_on_the_guest": 0}}}}, "DD-RSH-CAM": {"moments_and_shares": "Hirshfeld's and Voronoi's, in our DFT code", "by_charge": {"+2": {"nearest_atoms_Å": {"Te": [2.62, 2.62, 2.66]}, "largest_move_of_a_host_atom_Å": 0.97, "the_cell's_moment_μB": 0, "highest_filled_orbital": {"eV": -0.18, "percent_on_the_guest": 1}, "lowest_empty_orbital": {"eV": 0.73, "percent_on_the_guest": 1}}, "0": {"nearest_atoms_Å": {"Te": [2.64, 2.67, 2.67]}, "largest_move_of_a_host_atom_Å": 1.76, "the_cell's_moment_μB": 0, "highest_filled_orbital": {"eV": -0.12, "percent_on_the_guest": 2}, "lowest_empty_orbital": {"eV": 0.81, "percent_on_the_guest": 0}}}}}, "structure": {"host": {"relaxed_in": "r²SCAN+rVV10", "relaxed_by": "our DFT code", "cell": {"a": 14.613, "b": 4.022, "c": 9.989, "beta": 94.73}, "sites": [["As", "4i", 0.1175, 0, 0.4386], ["As", "4i", 0.2951, 0, 0.8586], ["Te", "4i", 0.1283, 0, 0.9679], ["Te", "4i", 0.2785, 0, 0.3361], ["Te", "4i", 0.4653, 0, 0.7121]], "starting_structure": "a measured one from the Crystallography Open Database"}, "defect_in_r²SCAN+rVV10": {"supercell_vectors_Å": [[-0.856, 0.0, 9.952], [7.307, -10.054, 0.024], [7.307, 10.054, 0.024]], "the_16_nearest_atoms_from_the_guest_by_charge_Å": {"+2": [["As", -2.13, 0.0, -1.19], ["Te", -0.22, 2.22, 1.29], ["Te", -0.21, -2.21, 1.31], ["Te", 1.43, 0.02, -2.19], ["Te", 1.67, 0.01, 3.42], ["Te", 3.49, -1.95, 0.41], ["Te", 3.49, 1.98, 0.39], ["As", 0.35, -2.06, -3.51], ["Te", -2.22, -2.13, -2.73], ["As", 0.3, 2.08, -3.55], ["Te", -2.26, 2.13, -2.72], ["Te", -4.13, 0.01, 0.4], ["As", -2.82, -2.11, 2.21], ["As", -2.8, 2.13, 2.24], ["As", -1.22, -4.15, -0.57], ["As", -1.23, 4.18, -0.57]], "0": [["As", -2.2, 0.0, -1.03], ["Te", 2.02, 0.01, -1.63], ["Te", 0.26, -2.09, 1.57], ["Te", 0.25, 2.1, 1.57], ["Te", -1.6, -2.14, -2.51], ["Te", -1.61, 2.15, -2.51], ["Te", -3.5, 0.0, 1.64], ["As", 1.04, -1.99, -3.29], ["As", 1.04, 2.01, -3.29], ["As", -2.16, -2.17, 2.57], ["As", -2.17, 2.17, 2.57], ["As", -0.57, -4.09, -0.45], ["As", -0.58, 4.09, -0.45], ["As", 1.87, 0.01, 3.85], ["Te", 3.92, -1.98, 0.78], ["Te", 3.93, 2.01, 0.77]]}}}, "notes": {"on all the methods": ["Charges from +2 to −2 were calculated, in a supercell of 50 atoms whose images lie 10.0 Å apart. There, at one mean-value k-point, away from Γ, VASP relaxed 82 defect structures with PBEsol, and then, with r²SCAN+rVV10, the best at each charge that the defect held. A relaxation stops, often at its first step in the second functional, once it is predicted to gain under 4 meV more in the first or 8 meV in the second (16 after its first step), and that gain is counted. One that runs out of steps may have up to 50 meV left. The size correction (after Kumagai and Oba) uses a static permittivity of 21 to 140 by axis. Of the structures in PBEsol, 36 began from random places, at charges of +2, +1 and 0, and four of these came to no usable end. Where PBEsol left other forms near the best there, the lowest few were relaxed in r²SCAN+rVV10 too. Last, two in PBEsol began from the best structure of a nearby charge. That stage, with its finds carried to nearby charges, lowered the first supercell's own state by 0.31 eV at +2, 0.29 eV at +1 and 0.24 eV at 0. Since the first supercell's size can decide between close structures, four more of them, at charges of +2 and 0, were relaxed in r²SCAN+rVV10 in a larger one too. No clearly lower state came of that.", "At a charge of 0 and −2 at least one starting structure didn't settle, or moved atoms too far out for this cell, and is left out.", "Only its likeliest places and some random ones were calculated, so a lower one may have been missed.", "A guest that takes a host atom's site, and leaves that atom between the others, can count as this defect too, but the search often misses such forms. The values aren't compared with those of the two as separate defects, which may cost less.", "Only the nearest neighbours are listed, so longer bonds may be left out.", "Every value leaves out spin–orbit coupling, which in r²SCAN+rVV10 narrows the host's gap by 0.14 eV (26%).", "The host was relaxed with its symmetry kept. On a coarser k-mesh that both codes took, VASP's gap with the supercell's PAW files differs from our DFT code's in HSE06 by −0.042 eV (−5.5%), and in DD-RSH-CAM by −0.019 eV (−3.1%). The conduction-band bottom is set by our DFT code's gap, so depths below it from VASP's cells would change by as much against VASP's own.", "DD-RSH-CAM's share of exact exchange comes from the electronic permittivity in r²SCAN, and wasn't made self-consistent. Fitted to the screening in the random-phase approximation on r²SCAN's bands, its inverse range is 1.20 Å⁻¹.", "The search can still miss a lower structure. In 91 settled defects of a random sample, twelve further random starting structures at each charge that they held lowered the least energy at some Fermi level by over 0.1 eV in 11, in r²SCAN's first supercell. The median of those falls was 0.4 eV (17% of the gap), and the largest 1.9 eV. Counting unstable charges too, 27 of 424 states fell by over 0.1 eV. This record's values include no such further random structures.", "At a charge of +2, +1 and 0, the stage with random starts replaced the search's earlier state, for a gain of under 0.5 eV. That earlier state may not have gone on to any larger supercell or hybrid, where it could be the lower. ", "To scale any error here, 0.1 eV is 13% of this crystal's gap in HSE06. The tests and other runs of ours that the methods' notes cite mostly used earlier builds of the programs."], "on r²SCAN+rVV10": ["Aligned by the mean electrostatic potential, HSE06's valence-band top lies 0.15 eV below r²SCAN+rVV10's, and its conduction-band bottom 0.09 eV above r²SCAN+rVV10's, whose gap is 0.52 eV with the supercell's settings. Unless it is said below, a deep level stays put while those edges move, so its depth changes by that edge's shift.", "With r²SCAN+rVV10, VASP also relaxed the states that are stable or nearly so in a larger supercell, of 100 atoms whose images lie 14.6 Å apart, and corrected them likewise. That changed their energies by +0.24 eV at +2, +0.20 eV at +1 and +0.24 eV at 0. In that cell they and the perfect crystal were last relaxed with four k-points in place of one, which by itself changed their energies by up to 0.06 eV. The results include those changes, while the structures and the relaxation that follows a capture are the first cell's. Any other charge takes the change of the nearest one that was repeated. Counting from the valence-band top, the first cell alone gave (+2/0) at 0.39 eV. A still larger cell might move the formation energy by up to as much again, either way.", "The level (+2/0) takes more than one electron at once (negative U), and there the charge +1 lies 0.17 eV higher.", "From its element at 0 K, whatever else that would form, it costs 1.06 eV less.", "At a charge of +1 the defect can capture an electron from the conduction-band bottom, which frees 0.54 eV. The atoms then move, by 5.5 amu^½ Å in mass-weighted distance, and give 0.26 eV to phonons, so the emission peaks at 0.29 eV. Of that relaxation, 0.03 eV is the correction for the cell's size, mostly for the ions' polarisation beyond it. The motion and its forces are only those within the cell. The two states' parabolas cross 0.08 eV up, which is the classical barrier to capture without light. Any error in HSE06's gap passes into these energies. This capture is at the level (+1/0), 0.22 eV above the valence-band top and 0.54 eV below the conduction-band bottom. That isn't among the levels above, since the state at a charge of +1 misses being stable by 0.17 eV where it comes nearest. In that state, with one unpaired electron and 46% of the atoms' spin on one Te and one As, it has 1 As at 2.41 Å and 3 Te at 2.57 to 2.61 Å, and one As atom has moved 1.4 Å away from it. With the atoms held, the captured electron's level lies near its band as the supercell's own run has that, which needn't be at the edge from which these energies count. So it may be mixed with that band's states, which would weaken the forces, and the phonons' energy, the Huang–Rhys factor and any emission's width aren't settled. In our tests of an earlier version of this method in GaN, emission peaks were 0.15 to 0.9 eV too low, or 4 to 26% of its gap.", "The chemical potentials rest on energies at 0 K in r²SCAN+rVV10, by our DFT code, of the elements, the host and any competing phases, each relaxed within its symmetry and searched for lower magnetic states in small cells. Those phases were picked from lists of known and predicted crystals by earlier calculations and learned potentials' estimates, so one may have been missed. Unmeasured cells that seem to be only the host with a little of the guest weren't counted."], "on HSE06": ["Our DFT code then relaxed the perfect cell and three of the defect's structures in HSE06, on the same lattice but without dispersion forces. The perfect cell's atoms moved by up to 0.03 Å, which gained 0.08 eV, and the defect's structures were given the same moves beforehand. The valence-band top and the gap of 0.73 eV are HSE06's by our DFT code for the crystal's own cell, whose atoms were relaxed likewise, but on a k-mesh and with its symmetry kept. That narrowed the gap by 0.03 eV.", "At each structure's end our DFT code searched for a lower electronic state, with the net spin free. The atoms were held in that search, so it can miss a state that is lower only once they have moved. For the states that count it found none more than 0.03 eV lower.", "With r²SCAN+rVV10, VASP also relaxed the states that are stable or nearly so in a larger supercell, of 100 atoms whose images lie 14.6 Å apart, and corrected them likewise. That changed their energies by +0.24 eV at +2, +0.20 eV at +1 and +0.24 eV at 0. In that cell they and the perfect crystal were last relaxed with four k-points in place of one, which by itself changed their energies by up to 0.06 eV. HSE06 wasn't run in that cell, and its energies at those charges are given the same changes. Any other charge takes the change of the nearest one that was repeated.", "As the Fermi level rises through the gap, the defect's charge goes from +2 to 0. (+2/0) lies 0.41 eV above the valence-band top and 0.32 eV below the conduction-band bottom. It takes more than one electron at once (negative U), and there the charge +1 lies 0.24 eV higher. No negative state was found to be stable in the gap.", "Counting from the valence-band top, the study from r²SCAN+rVV10's energies, in HSE06's gap of 0.76 eV on r²SCAN's structure, has (+2/0) at 0.39 eV.", "The defect's own relaxation in HSE06 gained 0.03 eV at +2, 0.04 eV at +1 and 0.04 eV at 0.", "The following capture's numbers are only for information, and aren't settled, since one of its two states isn't counted as stable. At a charge of +1 the defect can capture an electron from the conduction-band bottom, which frees 0.56 eV. The atoms then move, by 6.2 amu^½ Å in mass-weighted distance, and give 0.33 eV to phonons, so the emission peaks at 0.23 eV. Of that relaxation, 0.03 eV is the correction for the cell's size, mostly for the ions' polarisation beyond it. The motion and its forces are only those within the cell. By the forces that set off that motion, the phonons' mean energy is 12 meV, and so the Huang–Rhys factor is 29. That makes the band 0.15 eV wide at half its height in the cold, and 0.31 eV at 300 K. The two states' parabolas cross 0.04 eV up, which is the classical barrier to capture without light. Any error in HSE06's gap passes into these energies. This capture is at the level (+1/0), 0.17 eV above the valence-band top and 0.56 eV below the conduction-band bottom. That isn't among the levels above, since the state at a charge of +1 misses being stable by 0.24 eV where it comes nearest."], "on DD-RSH-CAM": ["Our DFT code then relaxed the perfect cell and three of the defect's structures in DD-RSH-CAM, on the same lattice but without dispersion forces. The perfect cell's atoms moved by up to 0.02 Å, which gained 0.01 eV, and the defect's structures were given the same moves beforehand. The valence-band top and the gap of 0.60 eV are DD-RSH-CAM's by our DFT code for the crystal's own cell, whose atoms were relaxed likewise, but on a k-mesh and with its symmetry kept. That hardly changed the gap. DD-RSH-CAM's share of exact exchange falls from 100% at short range to 3% at long range, which is the inverse of the crystal's electronic permittivity, and is half way between at 0.4 Å.", "At each structure's end our DFT code searched for a lower electronic state, with the net spin free. The atoms were held in that search, so it can miss a state that is lower only once they have moved. For the states that count it found none more than 0.03 eV lower.", "With r²SCAN+rVV10, VASP also relaxed the states that are stable or nearly so in a larger supercell, of 100 atoms whose images lie 14.6 Å apart, and corrected them likewise. That changed their energies by +0.24 eV at +2, +0.20 eV at +1 and +0.24 eV at 0. In that cell they and the perfect crystal were last relaxed with four k-points in place of one, which by itself changed their energies by up to 0.06 eV. DD-RSH-CAM wasn't run in that cell, and its energies at those charges are given the same changes. Any other charge takes the change of the nearest one that was repeated.", "As the Fermi level rises through the gap, the defect's charge goes from +2 to 0. (+2/0) lies 0.31 eV above the valence-band top and 0.30 eV below the conduction-band bottom. It takes more than one electron at once (negative U), and there the charge +1 lies 0.21 eV higher. No negative state was found to be stable in the gap.", "Counting from the valence-band top, the study from r²SCAN+rVV10's energies, in HSE06's gap of 0.8 eV, has (+2/0) at 0.39 eV. That puts (+2/0) 0.37 eV below HSE06's conduction-band bottom.", "The defect's own relaxation in DD-RSH-CAM gained 0.04 eV at +2, 0.07 eV at +1 and 0.06 eV at 0."]}, "run_times": ["HSE06 single point, with a search for lower states, in our DFT code, 2 runs (50 to 51 atoms): 232 to 292 s each on 8 vCPUs (AMD EPYC, Intel Xeon).", "HSE06 relaxation, with a search for lower states, in our DFT code, 4 runs (50 to 51 atoms): 231 to 956 s each on 8 vCPUs (AMD EPYC, Intel Xeon).", "HSE06 band edges of the host in our DFT code (10 atoms): 23 s on 16 vCPUs (AMD EPYC).", "HSE06 relaxation of the host's own cell in our DFT code (10 atoms): 131 s on 8 vCPUs (Intel Xeon).", "HSE06 band edges of the host in our DFT code (10 atoms): 117 s on 8 vCPUs (Intel Xeon).", "DD-RSH-CAM single point, with a search for lower states, in our DFT code (50 atoms): 289 s on 8 vCPUs (AMD EPYC).", "DD-RSH-CAM relaxation, with a search for lower states, in our DFT code, 4 runs (50 to 51 atoms): 1,008 to 1,778 s each on 8 vCPUs (AMD EPYC, Intel Xeon).", "DD-RSH-CAM band edges of the host in our DFT code (10 atoms): 25 s on 16 vCPUs (AMD EPYC).", "DD-RSH-CAM relaxation of the host's own cell in our DFT code (10 atoms): 118 s on 8 vCPUs (Intel Xeon).", "DD-RSH-CAM band edges of the host in our DFT code (10 atoms): 53 s on 8 vCPUs (AMD EPYC).", "HSE06 single point of a reference in our DFT code (2 atoms): 15 s on 8 vCPUs (AMD EPYC).", "r²SCAN+rVV10 single point, with a search for lower states, in our DFT code, 3 runs (50 to 51 atoms): 45 to 93 s each on 8 vCPUs (AMD EPYC, Intel Xeon).", "r²SCAN+rVV10 single point of a reference in our DFT code (2 atoms): 4 s on 8 vCPUs (AMD EPYC)."]}